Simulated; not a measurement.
{"formula": "Ca3SiO5", "space_group": "P6_3mc", "property": "Seebeck coefficient against doping and temperature", "of": {"carriers": "holes"}, "method": {"name": "Boltzmann equation at a constant relaxation time, on r²SCAN's bands with spin–orbit coupling", "program": "The DFT code and BoltzTraP2 26.3.1", "known_error": "In our only tests with gaps over 1 eV in r²SCAN, on three oxides and TiCoSb, whose gaps reach 2.2 eV, it fell short of all 14 measured coefficients, typically by a third."}, "notes": ["BoltzTraP2 interpolated the bands from 79 k-points that symmetry leaves distinct, and misses further points near the edges by about 1 meV.", "Each mass is that of one parabolic band with as many holes and the same conductivity or Seebeck coefficient.", "While one sign of carrier conducts, the coefficient depends on how the relaxation time changes with energy, and not on its length. The second set of values has scattering in proportion to the density of states, which in doped crystals missed measurements by more, nearly always falling short, and sometimes had the wrong sign.", "The highest power factor is sought among the dopings of 10¹⁷ to 10²¹ per cm³ that give the coefficient the carriers' own sign, and leave the Fermi level within 0.5 eV of the gap.", "Doping only moves the Fermi level in the static crystal's bands, which is crude at 10²¹ per cm³. Phonon drag and polarons are left out, and whether the crystal can be so doped or so heated isn't calculated.", "The remaining notes are on the crystal's structure and ground state.", "The gap in r²SCAN is typically 20 to 30% too narrow, by our tests."], "caution": "Some of these results are doubtful; see the notes after them.", "structure": {"cell": {"a": 7.193, "c": 5.464}, "sites": [["Ca", "6c", 0.1511, 0.8489, 0], ["Si", "2b", "1/3", "2/3", 0.464], ["O", "2a", 0, 0, 0.2573], ["O", "2b", "1/3", "2/3", 0.161], ["O", "6c", 0.2095, 0.7905, 0.5631]], "relaxed_in": "r²SCAN", "starting_structure": "a calculated one from the Materials Project"}, "values": {"net_doping_per_cm3": [1e+18, 1e+19, 1e+20, 1e+21], "seebeck_coefficient_microvolt_per_K": {"300 K": [703, 505, 304, 91], "600 K": [733, 534, 335, 124], "900 K": [750, 551, 352, 143]}, "seebeck_coefficient_with_scattering_by_density_of_states_microvolt_per_K": {"300 K": [745, 546, 346, 127], "600 K": [773, 574, 374, 160], "900 K": [787, 589, 389, 178]}, "seebeck_coefficient_by_axis_microvolt_per_K": {"a": {"300 K": [654, 455, 256, 64], "600 K": [708, 510, 311, 120], "900 K": [744, 546, 348, 154]}, "c": {"300 K": [703, 505, 305, 91], "600 K": [733, 534, 335, 124], "900 K": [750, 551, 352, 143]}}, "conductivity_over_relaxation_time_1e18_per_ohm_m_s": {"300 K": [0.016, 0.16, 1.6, 16], "600 K": [0.015, 0.15, 1.5, 15], "900 K": [0.015, 0.15, 1.5, 15]}, "conductivity_over_relaxation_time_by_axis_1e18_per_ohm_m_s": {"a": {"300 K": [4.9e-05, 0.00049, 0.0047, 0.03], "600 K": [3.5e-05, 0.00035, 0.0035, 0.029], "900 K": [3.2e-05, 0.00032, 0.0032, 0.03]}, "c": {"300 K": [0.047, 0.47, 4.7, 46], "600 K": [0.046, 0.46, 4.6, 46], "900 K": [0.045, 0.45, 4.5, 45]}}, "fermi_level_below_the_valence_band_top_eV": {"300 K": [-0.17, -0.11, -0.05, 0.04], "600 K": [-0.36, -0.24, -0.12, 0.04], "900 K": [-0.56, -0.38, -0.2, 0.03]}, "conductivity_mass_in_electron_masses": {"300 K": [1.8, 1.8, 1.8, 1.8], "600 K": [1.8, 1.8, 1.8, 1.9], "900 K": [1.9, 1.9, 1.9, 1.9]}, "seebeck_mass_in_electron_masses": {"300 K": [5.1, 5.1, 4.9, 3.2], "600 K": [3.2, 3.2, 3.1, 2.4], "900 K": [2.4, 2.4, 2.4, 1.9]}, "highest_power_factor_over_relaxation_time_1e10_W_per_m_K2_s": {"300 K": 20, "600 K": 28, "900 K": 33}, "doping_at_that_power_factor_per_cm3": {"300 K": 4e+20, "600 K": 5e+20, "900 K": 6e+20}, "seebeck_coefficient_at_that_power_factor_microvolt_per_K": {"300 K": 187, "600 K": 187, "900 K": 187}, "gap_of_these_bands_eV": 3.37}, "ground_state": {"method": "r²SCAN", "program": "dft", "energy_above_hull_meV_per_atom": 28, "magnetic_order": "none"}, "notes_on_the_results": {"notes": ["The bands have a gap of 3.37 eV, against a gap of 3.37 eV without spin–orbit coupling.", "Within 0.3 eV of their top, the valence bands have maxima at K (one valley). Valleys with a barrier of under 15 meV between them count as one.", "The values without an axis are for grains of all orientations side by side. It can conduct under 5% as well in the plane of a and b as it does at best, so the coefficient there is of little use.", "The remaining notes are on the crystal's structure and ground state.", "Another structure of this formula, one from the Materials Project in space group P-1, lies 12 meV per atom below the crystal."]}, "run_times": {"this_property": ["r²SCAN+SOC single point with band energies, 3 runs (18 atoms, 80 k-points): from 14 s (bands at 3 k-points) to 56 s (bands at 84 k-points) on 16 vCPUs (Intel Xeon), summing to 91 s.", "BoltzTraP2, band interpolation and Boltzmann transport (18 atoms, 6 bands, 79 irreducible k-points): 3 s on 4 vCPUs (AMD EPYC).", "BoltzTraP2, band interpolation and search for valleys (18 atoms, 6 bands, 79 irreducible k-points): 2 s on 4 vCPUs (AMD EPYC).", "Together these used 25 vCPU-minutes."]}}